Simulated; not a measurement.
{"property": "capture of carriers at a defect's level", "host": "monoclinic HfO₂", "formula": "HfO2", "space_group": "P2_1/c", "defect": "Sc on a site of Hf next to Sr on a site of Hf", "symbol": "Sc_Hf–Sr_Hf", "level": "(0/-1)", "series": ["Capture at the levels of Sc_Hf–Sr_Hf in monoclinic HfO₂", "Capture at the (0/-1) level of Sc_Hf in monoclinic HfO₂, alone and with a neighbouring defect", "Capture at the (0/-1) level of Sr_Hf in monoclinic HfO₂, alone and with a neighbouring defect"], "method": "Every value is calculated by DFT, and not measured, in our plane-wave PAW DFT code. Each is under its method's name: the screened hybrid HSE06; DD-r²SCAN, which is r²SCAN with a share of 1/ε∞ = 0.22 of unscreened exact exchange; the middle-range hybrid HISS; or plain r²SCAN, whose gap is too narrow. The cell has 144 sites, on r²SCAN's lattice, with one mean-value k-point and smooth cutoffs centred on 510 eV (HSE06 and HISS) and 540 eV (DD-r²SCAN and r²SCAN). Each charge's start came from a search of many sites, shapes and spins in r²SCAN and HSE06, on an earlier build. HSE06 relaxed those starts. To find two states that a downhill path joins, one charge's structure is then given the other charge and relaxed. Each method relaxed both states at those spins, and followed each along the line through the minima, with closed shells kept unpolarised. Lower electronic states were searched for at both minima's structures, and not at the other points. The points take a looser SCF tolerance than the default, which moved a test's energy by under 0.2 meV. Where the carrier leaves its orbital on the defect, the difference of the two curves is extended as a straight line. Levels have Kumagai and Oba's correction (Phys. Rev. B 89, 195205), and count from that method's own band edges. The ions beyond the cell are added, as a second vibration that a point charge displaces, to the relaxation energies, Huang–Rhys factors, light, barriers and cross-sections. Cross-sections follow Alkauskas, Yan and Van de Walle (Phys. Rev. B 90, 075202), on each method's anharmonic curves. All take HSE06's electron–phonon coupling with the bands within 26 meV of the edge, uncorrected for the cell's charge, and a point charge's Sommerfeld factor at HSE06's harmonic mean mass. That analysis is by our own code. There is no spin–orbit coupling, dispersion term, vibrational entropy or narrowing of the gap by vibrations.", "lab_check": {"result": "This kind missed most of the marks that were set before it was compared with measurements. Only its levels passed. The figures are HSE06's, mostly for Si, Ge and GaN, and no gate oxide or silicon nitride was checked.", "levels": "Passed in HSE06 and DD-r²SCAN, and missed in the other two. 55 of 57 were found, and missed by 0.13 eV on average (10% of the gap), and by up to 0.67. DD-r²SCAN's missed by 0.13, HISS's by 0.18 and r²SCAN's by 0.28. Differences within a host missed by 0.14 eV, which is 90% of their mean size, though those over 0.2 eV had the right sign in 93% of pairs. The only three in oxides (Ga₂O₃ and ZnO) were all about 0.4 eV too shallow (34 to 71% of their depth). HSE06's gaps of GaN and AlN are 8% too narrow, and the other hybrids' 5 to 16% too wide. Oxides' gaps may be further off.", "relaxation_energies": "Missed. 20 were too large by 0.17 eV on average (53% of the measured mean), as an offset and not a factor, and the other hybrids' were larger still. In GaN about 0.07 eV of that comes from how the measured ones are defined. Changes within a host were good to 28%, and those over 0.1 eV had the right sign in 96% of pairs. Ten phonon energies were 37% too low, largely as they leave out the ions beyond the cell.", "light": "Missed. All 16 energies were too low, by 0.45 eV on average (17%; DD-r²SCAN's missed by 12% and HISS's by 11%) and by up to 1.3 in ZnO, though changes over 0.2 eV within a host all had the right sign. Ten widths in GaN were within 11% on average, but their order was unreliable.", "cross_sections": "Missed badly. 30 of 44 got a value. The 16 that release under three times their relaxation energy were off by a median factor of 10, and by up to 10⁵. The other 14 were off by a median factor of about 6,000, and by up to 10¹⁰ or more, nearly all too low, as were all 7 at attractive centres.", "barriers": "Missed. The cross-sections' own had a value for only 11, which missed by 0.02 eV on average, or as much as their size. Of the 16 classical barriers on the curves, 8 were under 0.1 eV, and the rest were 0.12 to 2.3 eV. So a high barrier or a small cross-section here doesn't show that the real capture is slow."}, "known_error": "A random sample, of 69 levels of 25 defects, was repeated in HSE06 in a cell about twice as large, at one k-point. In gaps over 2 eV the levels moved by 0.3% of the gap on average, the relaxation energies by 1.5% of their mean and the barriers by 5% of theirs. In narrower gaps those were 1.3%, 7% and 27%, the last mostly in a few cases. Cross-sections typically moved under twofold, but at worst by over 10⁵ (in Ge). By the later, fuller set of those repeats, about one in nine distances between the minima, and one in seven Huang–Rhys factors, moved by 10% or more. Searching 26 crossings in all coordinates changed their barriers by about 20% of their mean, and lowered 5 by over 0.1 eV. In a small cell, VASP's HSE06 repeated 172 sums of the two relaxation energies to 0.3% of their mean in the wider gaps, and to 0.5% in the narrower. In one more it ended in another electronic state, and was 55% higher. A barrier that rests on an extended curve is rough. Searching 61 defects again, with three times the random moves, found a lower state at 7 of their 183 stable charges (4%).", "definitions": "Q is the mass-weighted distance along the straight line from the higher charge's minimum (x = 0) to the lower's (x = 1). A charge's relaxation energy is its energy at the other's structure above its own minimum. Its phonon energy is from the cell's curvature along Q about that minimum, and its Huang–Rhys factor counts the phonons in its relaxation. A barrier on the curves is the least classical energy at which the two states meet, with the carrier at its band's edge. Tunnelling or a crossing off the line can make a real activation energy far lower, and a repulsive centre's field adds to it. Marcus's is (released − λ)²/4λ, for the mean relaxation energy λ, where the two are within twofold. A capture is inverted if it releases more than the final charge's relaxation energy. Light's energies are vertical ones, between the level and that band's edge. They're given where they lie in the gap and both charges keep the carrier on the defect, and don't show that it glows. A width is at half height, for a Gaussian. It takes one vibration along the line for all those in the cell, and so is narrower than they would give wherever soft and stiff ones both take part. A cross-section is for direct capture by many phonons alone, into one final structure, and is the coefficient over √(3kT/m), with the density-of-states mass. It leaves out capture through excited or hydrogen-like states, other vibrations, Auger capture and light, so a real one can be far larger. The carrier is taken to be in its band, though many oxides trap holes by themselves. A host's atom between the sites, with an empty site beside it, has sometimes just swung aside by about 1 Å, with its bonds whole. A small v is a vacancy.", "notes_with_values_in_HSE06_unless_they_name_another_method": ["In this host HSE06 traps a hole with no defect, about 0.11 eV from its band's edge. So a defect binds one only by as much as its level is deeper than that.", "Some of these results are doubtful; see the notes after them."], "band_gap_eV": {"HSE06": 5.72, "DD-r²SCAN": 6.58, "HISS": 6.58, "r²SCAN": 4.59}, "level_above_valence_band_eV": {"HSE06": 0.98, "DD-r²SCAN": 1.38, "HISS": 1.44, "r²SCAN": 0.25}, "distance_between_the_minima_u½Å": {"HSE06": 2.64, "DD-r²SCAN": 2.62, "HISS": 2.67, "r²SCAN": 2.32}, "longest_move_of_an_atom_Å": {"HSE06": 0.2, "DD-r²SCAN": 0.2, "HISS": 0.2, "r²SCAN": 0.18}, "part_of_each_relaxation_energy_from_ions_beyond_the_cell_eV": 0.28, "states": [{"charge": 0, "net_spin_μB": 1, "structure_in_HSE06": "One O lies between the sites, with 1 O at 1.30 Å, 1 Sc at 2.23 Å, 1 Sr at 2.68 Å and 1 Hf at 2.75 Å. One Sc lies 0.31 Å from a 7-fold site of Hf, with 7 O at 2.04 to 2.23 Å. One Sr lies on a 7-fold site of Hf, with 7 O at 2.25 to 2.68 Å. A 3-fold site of O is empty, 1.63 Å from the O, 2.29 Å from the Sc and 1.87 Å from the Sr.", "relaxation_is_a_rough_one_from_an_extended_curve_in": "HSE06, DD-r²SCAN and r²SCAN", "relaxation_energy_eV": {"HSE06": 1.27, "DD-r²SCAN": 1.35, "HISS": 1.48, "r²SCAN": 0.73}, "phonon_energy_meV": {"HSE06": 36, "DD-r²SCAN": 38, "HISS": 39, "r²SCAN": 31}, "Huang_Rhys_factor": {"HSE06": 30.0, "DD-r²SCAN": 32.0, "HISS": 34.0, "r²SCAN": 18.0}}, {"charge": -1, "net_spin_μB": 0, "structure_in_HSE06": "One O lies between the sites, with 1 O at 1.44 Å, 1 Sc at 2.07 Å, 1 Sr at 2.56 Å and 1 Hf at 2.73 Å. One Sc lies on a 7-fold site of Hf, with 7 O at 2.07 to 2.17 Å. One Sr lies on a 7-fold site of Hf, with 7 O at 2.27 to 2.56 Å. A 3-fold site of O is empty, 1.54 Å from the O, 2.22 Å from the Sc and 1.82 Å from the Sr.", "relaxation_energy_eV": {"HSE06": 1.5, "DD-r²SCAN": 1.54, "HISS": 1.62, "r²SCAN": 1.21}, "phonon_energy_meV": {"HSE06": 39, "DD-r²SCAN": 40, "HISS": 40, "r²SCAN": 39}, "Huang_Rhys_factor": {"HSE06": 34.0, "DD-r²SCAN": 35.0, "HISS": 36.0, "r²SCAN": 27.0}}], "electron_capture": {"reaction": "Sc_Hf–Sr_Hf(0) + e⁻ → Sc_Hf–Sr_Hf(-1)", "centre": "neutral", "energy_released_eV": {"HSE06": 4.74, "DD-r²SCAN": 5.2, "HISS": 5.13, "r²SCAN": 4.33}, "Marcus's_barrier_eV": {"HSE06": 2.04, "DD-r²SCAN": 2.44, "HISS": 2.07, "r²SCAN": "over 2.5"}, "emitted_light_eV": {"HSE06": 3.25, "DD-r²SCAN": 3.67, "HISS": 3.51, "r²SCAN": 3.12}, "its_width_at_0_K_eV": {"HSE06": 0.62, "DD-r²SCAN": 0.64, "HISS": 0.65, "r²SCAN": 0.6}, "doubts_on_the_cross_section": "In HSE06 the capture releases over three times its relaxation energy, where one vibration gives far too little, and other routes usually take over. The coupling along the line is very weak, as it is where symmetry forbids it, so other vibrations, or a band just past the edge, may carry the capture.", "direct_multiphonon_cross_section_at_300_K_cm²": {"HSE06": "under 1e-24", "DD-r²SCAN": "under 1e-24", "HISS": "under 1e-24", "r²SCAN": "under 1e-24"}, "in_HSE06": {"coupling_eV_per_u½Å": 0.0014, "coupling_taken_at": "Sc_Hf–Sr_Hf(0)", "Sommerfeld_factor_at_300_K": 1.0}}, "hole_capture": {"reaction": "Sc_Hf–Sr_Hf(-1) + h⁺ → Sc_Hf–Sr_Hf(0)", "centre": "attractive", "energy_released_eV": {"HSE06": 0.98, "DD-r²SCAN": 1.38, "HISS": 1.44, "r²SCAN": 0.25}, "barrier_rests_on_an_extended_curve_in": "HSE06, DD-r²SCAN and r²SCAN", "barrier_on_the_curves_eV": {"HSE06": 0.02, "DD-r²SCAN": 0.0, "HISS": 0.0, "r²SCAN": 0.09}, "Marcus's_barrier_eV": {"HSE06": 0.03, "DD-r²SCAN": 0.0, "HISS": 0.0, "r²SCAN": 0.13}, "absorbed_light_that_frees_the_carrier_eV": {"HSE06": 2.47, "DD-r²SCAN": 2.91, "HISS": 3.06, "r²SCAN": 1.46}, "doubts_on_the_cross_section": "The coupling along the line is very weak, as it is where symmetry forbids it, so other vibrations, or a band just past the edge, may carry the capture. An attractive centre often captures much faster through its hydrogen-like states.", "direct_multiphonon_cross_section_at_300_K_cm²": {"HSE06": 8e-17, "DD-r²SCAN": 1.6e-16, "HISS": 1.6e-16, "r²SCAN": 6.9e-18}, "its_range_among_the_hybrids_in_decades": 0.3, "in_HSE06": {"coupling_eV_per_u½Å": 0.0007, "coupling_taken_at": "Sc_Hf–Sr_Hf(0)", "Sommerfeld_factor_at_300_K": 15.0, "coefficient_at_300_K_cm³_per_s": 5.3e-10, "cross_section_cm²": {"150 K": 1.6e-16, "450 K": 5.2e-17}, "its_activation_energy_near_300_K_eV": -0.03}}, "agreement_between_methods": {"the_level_lies": {"in the gap's lower half": "HSE06, DD-r²SCAN, HISS and r²SCAN"}, "the_lower_barrier_on_the_curves_is": {"the hole's": "HSE06, DD-r²SCAN, HISS and r²SCAN"}, "the_electron's_capture_is": {"inverted": "HSE06, DD-r²SCAN, HISS and r²SCAN"}, "the_hole's_capture_is": {"not inverted": "HSE06, HISS and r²SCAN", "inverted": "DD-r²SCAN"}, "range_of_λ_among_the_hybrids_as_percent_of_its_mean": 11}, "atoms_in_HSE06": {"orbital_that_takes_the_carrier": "By Löwdin's projections at x = 0.5 and one k-point, which can make like atoms differ, it has 52% on O1 (mostly p) and 28% on O2 (mostly p), and 2% on the half of the atoms that is furthest from the defect.", "bonds_and_near_distances_that_change_most_Å_from_0_to_-1": ["Hf3–O2 2.535 → 2.268", "O1–Sc1 2.232 → 2.069", "O2–O1 1.303 → 1.441", "O1–Sr1 2.677 → 2.561", "O3–Sc1 2.044 → 2.131", "Hf2–O2 2.255 → 2.186"], "columns": "atom | place at x = 0, in Å from the defect's middle | move to x = 1, in Å | moments at x = 0 and 1, in μB | Bader charges likewise", "nearest_atoms": ["O1 | 0.40 -0.97 -0.36 | -0.03 0.09 0.00 | 0.52 0.00 | -0.35 -0.69", "Sc1 | -1.64 -1.03 0.54 | 0.13 -0.04 -0.05 | 0.01 0.00 | 2.12 2.13", "Sr1 | 1.42 1.46 0.07 | -0.02 -0.05 0.00 | 0.01 0.00 | 1.60 1.60", "O2 | 0.31 -1.99 0.45 | 0.10 0.04 0.17 | 0.36 0.00 | -0.50 -0.80", "O3 | -3.00 0.18 1.48 | 0.04 -0.02 -0.02 | 0.00 0.00 | -1.40 -1.41", "O4 | -2.47 -2.53 1.68 | 0.01 -0.01 -0.01 | 0.00 0.00 | -1.40 -1.41", "O5 | -2.05 -2.45 -0.96 | 0.00 -0.03 -0.01 | 0.00 0.00 | -1.40 -1.40", "O6 | -0.51 -0.19 2.11 | 0.00 0.02 0.07 | 0.00 0.00 | -1.39 -1.39", "O7 | -2.28 0.15 -1.11 | -0.01 -0.01 -0.03 | 0.00 0.00 | -1.43 -1.43", "O8 | 0.32 3.30 0.79 | -0.01 -0.02 0.01 | 0.00 0.00 | -1.35 -1.35", "O9 | 2.32 -0.04 1.58 | 0.04 0.01 0.01 | 0.00 0.00 | -1.39 -1.39", "Hf1 | -0.99 1.29 -2.35 | 0.00 -0.01 0.00 | 0.00 0.00 | 2.71 2.71", "O10 | 0.69 2.27 -2.03 | -0.01 0.01 0.01 | 0.00 0.00 | -1.35 -1.36", "O11 | 2.81 -0.06 -1.24 | 0.03 0.00 0.00 | 0.00 0.00 | -1.39 -1.38", "Hf2 | 1.65 -3.73 -0.06 | -0.04 0.07 0.04 | 0.00 0.00 | 2.75 2.77", "Hf3 | 1.16 -1.32 2.74 | -0.01 -0.02 -0.07 | 0.01 0.00 | 2.75 2.76", "O12 | 2.49 -2.59 1.63 | 0.12 -0.01 0.02 | 0.02 0.00 | -1.40 -1.41"]}, "curves_in_HSE06": {"columns": "x | Q in u½Å | the cell's energy in eV above its own minimum, of Sc_Hf–Sr_Hf(0) | of Sc_Hf–Sr_Hf(-1). Brackets mark a point that the curve leaves out, as one charge's electrons are changing their state there or before it, and a dash one that wasn't obtained.", "points": ["-1.53 | -4.03 | 2.585 | 7.066", "-1.12 | -2.94 | 1.394 | 5.111", "-0.73 | -1.93 | 0.601 | 3.504", "-0.36 | -0.95 | 0.146 | 2.206", "0.00 | 0.00 | 0.000 | 1.212", "0.25 | 0.66 | 0.068 | 0.689", "0.50 | 1.32 | 0.264 | 0.310", "0.75 | 1.98 | 0.567 | 0.078", "1.00 | 2.64 | (0.827) | 0.000", "1.34 | 3.52 | (0.964) | 0.146", "1.68 | 4.42 | (1.407) | 0.610", "2.02 | 5.32 | (2.187) | 1.413"]}, "host_crystal": {"primitive_cell_Å": ["5.1136 0.0000 -0.0068", "0.0000 5.1816 0.0000", "-0.8647 0.0000 5.2237"], "supercell_matrix": [[-1, 2, -1], [1, 2, 1], [2, -1, -1]], "nearest_image_Å": 12.4, "means_over_directions_in_r²SCAN": {"optical_permittivity": 4.55, "static_permittivity": 17.6, "mean_longitudinal_optical_phonon_meV": 83}, "masses_of_one_band_and_valley_in_HSE06": {"electron": {"density_of_states": 1.6, "harmonic_mean": 1.3}, "hole": {"density_of_states": 3.1, "harmonic_mean": 2.7}}}, "notes_on_the_results": {"notes_with_values_in_HSE06_unless_they_name_another_method": ["This Sc_Hf–Sr_Hf(-1) lies 0.04 eV above the lowest that was found at that charge. The level between the two charges' lowest states is at 0.94 eV from the valence band's edge."]}, "run_times": ["HSE06 relaxation and search for lower electronic states in our DFT code, 3 runs (144 atoms): 34 to 42 s each on one H100.", "HSE06 in our DFT code: both charges' relaxations, the points of both curves, and the searches for lower electronic states (144 atoms): 437 s on one H100.", "HSE06 relaxation of the perfect supercell, and band edges in the primitive cell, in our DFT code (144 atoms): 19 s on one H200.", "HSE06 electron–phonon couplings with the band edges in our DFT code (144 atoms): 120 s on one H100.", "DD-r²SCAN in our DFT code: both charges' relaxations, the points of both curves, and the searches for lower electronic states (144 atoms): 336 s on one H100.", "DD-r²SCAN relaxation of the perfect supercell, and band edges in the primitive cell, in our DFT code (144 atoms): 17 s on one H200.", "HISS in our DFT code: both charges' relaxations, the points of both curves, and the searches for lower electronic states (144 atoms): 336 s on one H100.", "HISS relaxation of the perfect supercell, and band edges in the primitive cell, in our DFT code (144 atoms): 49 s on one H200.", "r²SCAN in our DFT code: both charges' relaxations, the points of both curves, and the searches for lower electronic states (144 atoms): 1,738 s on 32 vCPUs (AMD EPYC 9755).", "r²SCAN relaxation of the perfect supercell, and band edges in the primitive cell, in our DFT code (144 atoms): 20 s on 32 vCPUs (AMD EPYC)."]}